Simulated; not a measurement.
{"series": "MoF* → Mo* + F*, on the clean faces of conductors", "what_changes": "the face", "about": "These values are gathered from the members' own records, and the series may have further members that aren't given here. A pair of members is compared in the methods that have both. The methods disagree on it if two put it in opposite orders, each by more than any stated margin, and it's otherwise too close to tell if one is within that margin. Signs are counted likewise. A percentage is null where the mean size is within the margin. Agreement between methods doesn't show that they're right.", "quantities": [{"quantity": "the reaction's energy, in eV", "methods_and_checks": ["Plane-wave PAW DFT. rev-vdW-DF2 made the structures and vibrations, from starts that learned potentials proposed, and r²SCAN+rVV10, optB88-vdW and RPBE are single points on those structures. optB88-vdW is close kin to rev-vdW-DF2, so their agreement shows little, and RPBE has no dispersion, so it binds large fragments too weakly. A star marks what is adsorbed. Each fragment is alone in its cell on a clean face, where a film that grows is crowded and rough. Energies are electronic, with no zero-point energy unless they say so. Against 9 binding energies of H, O and small molecules on Ru, Rh and Ir, derived from measurements, the mean absolute error was 0.33 eV (29% of the mean size) in rev-vdW-DF2, 0.49 (43%) in r²SCAN+rVV10, 0.33 (29%) in optB88-vdW and 0.29 (25%) in RPBE. In rev-vdW-DF2, all of them were too strong. RPBE's error is mostly that of NH₃ and two alkanes, which it binds too weakly or not at all. In rev-vdW-DF2, 7 differences between them of over 0.2 eV (0.61 on average) were 25% off, and 100% had the right sign. So rev-vdW-DF2 missed our pass mark (0.2 eV and 25%, with differences under 50% off and 85% right in sign). Trends between faces are barely tested. No measured case had a halogen, a precursor or a large ligand, or was on Mo or a compound. In all 26 whole reactions that were checked against tabulated enthalpies (of metal halides, carbonyls and RuO₄), all four methods put the way from the gaseous precursor to the film too far uphill, by a mean 1.6 to 1.9 eV a molecule (47% to 57% of the mean size). Their spread doesn't show this error, and how it's shared among the steps is unknown."], "members": [{"member": "Mo(110)", "rev-vdW-DF2": 0.16, "r²SCAN+rVV10": 0.12, "optB88-vdW": 0.13, "RPBE": 0.41}, {"member": "Mo(111)", "rev-vdW-DF2": 0.3, "r²SCAN+rVV10": 0.43, "optB88-vdW": 0.27, "RPBE": 0.21}, {"member": "Mo(321)", "rev-vdW-DF2": -0.21, "r²SCAN+rVV10": -0.3, "optB88-vdW": -0.21, "RPBE": -0.1}, {"member": "Mo₃Si(110)", "rev-vdW-DF2": 0.46, "r²SCAN+rVV10": 0.5, "optB88-vdW": 0.44, "RPBE": 0.49}, {"member": "Mo₅Si₃(110)", "rev-vdW-DF2": 0.84, "r²SCAN+rVV10": 0.84, "optB88-vdW": 0.85, "RPBE": 0.9}, {"member": "hexagonal MoSi₂(10-11)", "rev-vdW-DF2": 0.63, "r²SCAN+rVV10": 0.85, "optB88-vdW": 0.56, "RPBE": 0.76}, {"member": "tetragonal MoSi₂(110)", "rev-vdW-DF2": 0.8, "r²SCAN+rVV10": 0.88, "optB88-vdW": 0.79, "RPBE": 0.95}, {"member": "tetragonal MoSi₂(112)", "rev-vdW-DF2": 0.08, "r²SCAN+rVV10": 0.02, "optB88-vdW": 0.08, "RPBE": 0.11}, {"member": "β-Mo₂N(001)", "rev-vdW-DF2": 0.73, "r²SCAN+rVV10": 0.77, "optB88-vdW": 0.68, "RPBE": 0.84}], "agreement": {"margin": 0.05, "all methods but RPBE": {"on_each_member's_sign": {"agree": 8, "disagree": 0, "too_close_to_tell": 1}, "on_each_pair's_order": {"agree": 31, "disagree": 1, "too_close_to_tell": 4}}, "all methods": {"on_each_member's_sign": {"agree": 8, "disagree": 0, "too_close_to_tell": 1}, "on_each_pair's_order": {"agree": 30, "disagree": 2, "too_close_to_tell": 4}}, "r²SCAN+rVV10 against rev-vdW-DF2": {"on_each_member's_sign": {"agree": 8, "disagree": 0, "too_close_to_tell": 1}, "on_each_pair's_order": {"agree": 32, "disagree": 1, "too_close_to_tell": 3}, "mean_difference": 0.0356, "mean_absolute_difference_as_percent_of_the_mean_size": 16.6, "mean_absolute_difference_in_changes_between_members_as_percent_of_their_mean_size": 26.7}, "optB88-vdW against rev-vdW-DF2": {"on_each_member's_sign": {"agree": 9, "disagree": 0}, "on_each_pair's_order": {"agree": 34, "disagree": 0, "too_close_to_tell": 2}, "mean_difference": -0.0222, "mean_absolute_difference_as_percent_of_the_mean_size": 5.2, "mean_absolute_difference_in_changes_between_members_as_percent_of_their_mean_size": 7.0}, "RPBE against rev-vdW-DF2": {"on_each_member's_sign": {"agree": 9, "disagree": 0}, "on_each_pair's_order": {"agree": 34, "disagree": 1, "too_close_to_tell": 1}, "mean_difference": 0.0867, "mean_absolute_difference_as_percent_of_the_mean_size": 22.8, "mean_absolute_difference_in_changes_between_members_as_percent_of_their_mean_size": 25.2}}}, {"quantity": "the barrier, as the rise from the reactants to the highest of them, the top and the products, in eV", "methods_and_checks": ["Plane-wave PAW DFT. rev-vdW-DF2 made the structures and vibrations, from starts that learned potentials proposed, and r²SCAN+rVV10, optB88-vdW and RPBE are single points on those structures. optB88-vdW is close kin to rev-vdW-DF2, so their agreement shows little, and RPBE has no dispersion, so it binds large fragments too weakly. A star marks what is adsorbed. Each fragment is alone in its cell on a clean face, where a film that grows is crowded and rough. Energies are electronic, with no zero-point energy unless they say so. Against 15 barriers of small molecules on Ru, Rh, Ir and NiAl, derived from measurements (three are those of functionals that match molecular beams, one of them RPBE), the mean absolute error was 0.41 eV (46% of the mean size) in rev-vdW-DF2, 0.50 (55%) in r²SCAN+rVV10, 0.35 (39%) in optB88-vdW and 0.16 (18%) in RPBE. On average rev-vdW-DF2 put the 7 from the gas 0.56 eV (77%) too low, the 5 splittings on the surface 0.29 eV (31%) too low and the 3 recombinations 0.28 eV (22%) too high. In rev-vdW-DF2, 29 differences between them of over 0.2 eV (0.87 on average) were 58% off, and 86% had the right sign. So rev-vdW-DF2 missed our pass mark (0.2 eV and 25%, with differences under 50% off and 85% right in sign). RPBE met it. Trends between faces are barely tested. No measured case had a halogen, a precursor or a large ligand, or was on Mo or a silicide. In all 26 whole reactions that were checked against tabulated enthalpies (of metal halides, carbonyls and RuO₄), all four methods put the way from the gaseous precursor to the film too far uphill, by a mean 1.6 to 1.9 eV a molecule (47% to 57% of the mean size). Their spread doesn't show this error, and how it's shared among the steps is unknown."], "members": [{"member": "Mo(110)", "rev-vdW-DF2": 0.58, "r²SCAN+rVV10": 0.62, "optB88-vdW": 0.55, "RPBE": 0.72}, {"member": "Mo(111)", "rev-vdW-DF2": 0.48, "r²SCAN+rVV10": 0.6, "optB88-vdW": 0.45, "RPBE": 0.42}, {"member": "Mo(321)", "rev-vdW-DF2": 0.36, "r²SCAN+rVV10": 0.3, "optB88-vdW": 0.36, "RPBE": 0.44}, {"member": "Mo₃Si(110)", "note": "On a rigid slab the saddle has no imaginary mode, so its lowest one is left out of the rates. ", "rev-vdW-DF2": 1.07, "r²SCAN+rVV10": 1.11, "optB88-vdW": 1.01, "RPBE": 1.1}, {"member": "Mo₅Si₃(110)", "rev-vdW-DF2": 1.42, "r²SCAN+rVV10": 1.46, "optB88-vdW": 1.41, "RPBE": 1.64}, {"member": "hexagonal MoSi₂(10-11)", "note": "On a rigid slab the saddle has no imaginary mode, so its lowest one is left out of the rates. ", "rev-vdW-DF2": 1.06, "r²SCAN+rVV10": 1.1, "optB88-vdW": 1.03, "RPBE": 1.09}, {"member": "tetragonal MoSi₂(110)", "rev-vdW-DF2": 0.97, "r²SCAN+rVV10": 1.09, "optB88-vdW": 0.92, "RPBE": 1.14}, {"member": "tetragonal MoSi₂(112)", "rev-vdW-DF2": 0.64, "r²SCAN+rVV10": 0.63, "optB88-vdW": 0.65, "RPBE": 0.72}, {"member": "β-Mo₂N(001)", "rev-vdW-DF2": 1.07, "r²SCAN+rVV10": 1.08, "optB88-vdW": 1.04, "RPBE": 1.29}], "agreement": {"margin": 0.05, "all methods but RPBE": {"on_each_member's_sign": {"agree": 9, "disagree": 0}, "on_each_pair's_order": {"agree": 27, "disagree": 0, "too_close_to_tell": 9}}, "all methods": {"on_each_member's_sign": {"agree": 9, "disagree": 0}, "on_each_pair's_order": {"agree": 26, "disagree": 0, "too_close_to_tell": 10}}, "r²SCAN+rVV10 against rev-vdW-DF2": {"on_each_member's_sign": {"agree": 9, "disagree": 0}, "on_each_pair's_order": {"agree": 27, "disagree": 0, "too_close_to_tell": 9}, "mean_difference": 0.0378, "mean_absolute_difference_as_percent_of_the_mean_size": 6.3, "mean_absolute_difference_in_changes_between_members_as_percent_of_their_mean_size": 15.8}, "optB88-vdW against rev-vdW-DF2": {"on_each_member's_sign": {"agree": 9, "disagree": 0}, "on_each_pair's_order": {"agree": 33, "disagree": 0, "too_close_to_tell": 3}, "mean_difference": -0.0256, "mean_absolute_difference_as_percent_of_the_mean_size": 3.3, "mean_absolute_difference_in_changes_between_members_as_percent_of_their_mean_size": 6.3}, "RPBE against rev-vdW-DF2": {"on_each_member's_sign": {"agree": 9, "disagree": 0}, "on_each_pair's_order": {"agree": 29, "disagree": 0, "too_close_to_tell": 7}, "mean_difference": 0.101, "mean_absolute_difference_as_percent_of_the_mean_size": 13.5, "mean_absolute_difference_in_changes_between_members_as_percent_of_their_mean_size": 27.4}}}]}